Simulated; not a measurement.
{"formula": "Sr2YAgSe4", "space_group": "P2/m", "property": "lattice thermal conductivity", "of": {"temperature_K": 300}, "method": {"name": "the phonons' Boltzmann equation with three-phonon, four-phonon and isotope scattering, and wave-like tunnelling between branches, on forces from r²SCAN+rVV10", "program": "The DFT code, phono3py 4.13 and FourPhonon 1.3, with our own scripts for the force constants", "known_error": "In our tests near 300 K, some in PBEsol, crystals that were too anharmonic for this method or had imaginary modes came out at 0.3 to 4 times the measured value."}, "notes": ["The crystal is taken as perfectly ordered, and any mixing of its elements on one kind of site, as in a solid solution, would usually lower the conductivity, and greatly if their masses differ widely.", "An element's sites are numbered in the order in which the structure lists them.", "Wavevectors q are in the reciprocal axes of the conventional cell.", "The remaining notes are on the crystal's structure and ground state.", "r²SCAN+rVV10 puts Cu's and Ag's filled d levels too high, so such a compound's gap is typically 0.6 to 1.1 eV too narrow, and can close."], "caution": "Some of these results are doubtful; see the notes after them.", "structure": {"cell": {"a": 7.297, "b": 4.254, "c": 7.368, "beta": 109.83}, "sites": [["Ag", "1a", 0, 0, 0], ["Sr", "1e", 0.5, 0.5, 0], ["Sr", "1g", 0.5, 0, 0.5], ["Y", "1f", 0, 0.5, 0.5], ["Se", "2m", 0.2319, 0, 0.7361], ["Se", "2n", 0.2276, 0.5, 0.249]], "relaxed_in": "r²SCAN+rVV10", "starting_structure": "a calculated one from the Alexandria database"}, "values": {"conductivity_W_per_m_K": null}, "ground_state": {"method": "r²SCAN+rVV10", "program": "dft", "energy_above_hull_meV_per_atom": 77, "magnetic_order": "none"}, "notes_on_the_results": {"notes": ["The conductivity isn't settled, since at 300 K the calculated widths of its phonons are on average 24.3% of their frequencies, counting none as over 100%, and we trust this perturbation theory only up to 8%. Without four-phonon scattering, whose calculated rates are unsure once they are so high, the mean width would be 10.8%. The fitted force constants give no imaginary phonon.", "The solution itself came to 0.55 W/(m K), as a mean over directions. That and the figures below may be far off, and count as no values. In our tests, crystals that were too anharmonic mostly came out at 0.4 to 0.9 times their measured conductivities, but CuI at 4 times. The force constants were fitted to the forces in 178 randomly displaced supercells, with Born charges found by perturbation theory with r²SCAN.", "By direction, the solution came to 0.55 W/(m K) along a, 0.63 along b and 0.45 along c, and its principal values are 0.45, 0.57 and 0.63. The lowest lies 2° from c.", "The heat capacity is 1.50 MJ/(m³ K). In displacements as large as classical thermal motion's, the cubic forces are 20% of the harmonic ones. The strongest bonds set that figure, which says little of a loosely held atom. Over all the modes, most of which carry little heat, the phonons' widths are on average 24.3% of their frequencies, and would be 10.8% without four-phonon scattering. Four-phonon collisions make 31% of the scattering of those that carry the heat.", "Half of the heat is carried by phonons below 115 cm⁻¹, and nine tenths below 192, in a spectrum that reaches 223. Half is carried by free paths of over 1.1 nm, in modes that hold 9.7% of the heat capacity. Half is carried by phonons that are faster than 1.4 km/s, and half by those that live longer than 0.91 ps. These medians follow whichever modes still carry the heat, so more scattering can raise them.", "By frequency, in steps of 20 cm⁻¹ from zero, the shares of the heat are 6, 3, 6, 11, 14, 13, 10, 9, 9 and 14%, with 5% above 200. By branch, counted from the lowest at each wavevector, the first 6 carry 4, 3, 1, 5, 3 and 5%, and the other 18 together 78%.", "These are the 8 modes with the largest shares of the heat on this mesh of 1,377 wavevectors, each with its number of equivalent wavevectors, its frequency, speed and lifetime, and their joint share: branch 1 at q = (0, 1/17, 1/9), ×4, 14 cm⁻¹, 1.9 km/s, 7.4 ps, 0.8%; branch 1 at q = (1/9, 0, −1/9), ×2, 12 cm⁻¹, 1.8 km/s, 13 ps, 0.8%; branch 2 at q = (1/9, 0, −1/9), ×2, 12 cm⁻¹, 1.9 km/s, 9.7 ps, 0.7%; branch 1 at q = (0, 1/17, 0), ×2, 9 cm⁻¹, 1.8 km/s, 10.0 ps, 0.5%; branch 3 at q = (0, 0, 1/9), ×2, 21 cm⁻¹, 3.7 km/s, 1.8 ps, 0.5%; branch 1 at q = (1/9, 1/17, 0), ×4, 14 cm⁻¹, 1.8 km/s, 4.4 ps, 0.5%; branch 2 at q = (0, 1/17, 1/9), ×4, 16 cm⁻¹, 2.3 km/s, 2.7 ps, 0.4%; branch 3 at q = (1/9, 0, 0), ×2, 21 cm⁻¹, 3.2 km/s, 2.0 ps, 0.4%. The modes nearest Γ also stand for the longer waves that the mesh misses, so their shares, and those of the lowest frequencies, depend on the mesh. The four-phonon rates are sampled at random, so the lifetime and share of a mode that is scattered mostly that way can be far off.", "It would be 38% higher without four-phonon scattering, the same with one isotope of each element, and the same by relaxation times, which treat every collision as resisting the flow. Tunnelling between modes gives 49% of it, or 0.27 W/(m K), which is left out of the shares of the heat above. In grains of 100 nm, whose walls scatter every phonon, it is 0.55 W/(m K), or 100% as much. That includes 0.27 W/(m K) of tunnelling, which was calculated again with the walls' scattering added to the modes' widths. Of the heat in those grains, tunnelling aside, half is carried below 115 cm⁻¹ and nine tenths below 192, and the lowest three branches carry 8%. With tunnelling, the conductivity within such a grain is 0.55 W/(m K) along a, 0.63 along b and 0.45 along c. Tunnelling isn't calculated again for the mean values without four-phonon scattering and with one isotope of each element, but is held at 0.27 W/(m K).", "By the fitted force constants, the lowest optical mode at Γ is 29 cm⁻¹, moving the atoms mostly along b, with 77% of its kinetic energy on Ag and 11% on Se (11% on Se1); and the lowest mode of the waves that double the cell, at q = (1/2, 1/2, 1/2), is 14 cm⁻¹, with 93% of its kinetic energy on Ag. Under 40 cm⁻¹ the fit can be off by tens of cm⁻¹, and can hide a weak instability. A mode can be low because its atoms are heavy, so these shares needn't show which atom is held most loosely.", "At 300 K its phonons are strongly damped. Heat then also shifts their frequencies, which is left out, and can change the value by a third or more.", "A separate calculation of its harmonic spectrum, by frozen waves, found no imaginary mode at its own wavevectors."]}, "run_times": {"this_property": ["Drawing of randomly displaced supercells: 1 s on 4 vCPUs (AMD EPYC).", "r²SCAN+rVV10 single point, 138 runs: from 7 s (32 atoms, 2×2×2 k-mesh) to 37 s (40 atoms, 8 k-points) on 16 vCPUs, summing to 33 min.", "r²SCAN+rVV10 single point, 44 runs (24 atoms): from 19 s (2×2×2 k-mesh) to 31 s (12 k-points) on 4 vCPUs (Intel Xeon), summing to 18 min.", "r²SCAN DFPT permittivity and Born charges with their ground state (8 atoms, 80 k-points, further k-points of its own for the field's response): 58 s on 16 vCPUs (Intel Xeon).", "phono3py and FourPhonon, phonon Boltzmann transport with three-phonon scattering and randomly sampled four-phonon processes, after a fit of force constants to given forces (8 atoms, 1,377 three-phonon q-points): 5.3 min on 16 vCPUs (AMD EPYC).", "Together these used 12 vCPU-hours."]}}